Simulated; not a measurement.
{"material": "amorphous In₅₉Hf₂₄Si₁₇ oxide", "nominal_atomic_percent": {"Hf": 8.87, "In": 21.81, "O": 63.03, "Si": 6.28}, "how_its_cells_were_made": "The learned potential PET-MAD-S 1.6 cooled 6 melts of about 101 atoms (starting temperature 4000 to 4400 K) at 88 to 98 K/ps, with its pressure corrected to DFT's, to 45% of their starting temperature, and then to 300 K in a few ps. VASP, in r²SCAN+rVV10 without spin, then relaxed each glass's atoms and volume at 0 K. Springs kept the hot anions from pairing. So fast a quench leaves more disorder than a real glass has, and the composition may really crystallise or unmix.", "cell": "Number 3 of 5. One cell's values scatter about the glass's.", "atoms_in_the_cell": {"Hf": 9, "In": 22, "O": 63, "Si": 6}, "structure": {"method": "A learned potential's quench, last relaxed in r²SCAN+rVV10 by our DFT code.", "cubic_cell_side_angstrom": 10.921, "positions_angstrom": {"Hf": [[5.33, 8.32, 2.59], [5.71, 2.36, 2.86], [5.12, 10.02, 8.06], [6.6, 5.68, 4.11], [6.96, 7.63, 7.13], [9.76, 10.21, 7.84], [1.37, 5.56, 7.69], [7.46, 10.62, 2.12], [1.14, 4.51, 0.2]], "In": [[2.99, 7.21, 4.43], [3.95, 4.86, 1.74], [0.64, 4.91, 3.46], [9.54, 6.65, 9.29], [7.1, 10.4, 5.36], [7.72, 8.8, 10.46], [9.18, 2.94, 2.28], [3.09, 7.64, 10.49], [4.03, 0.02, 0.14], [7.0, 5.53, 1.04], [1.94, 10.59, 8.43], [3.39, 3.59, 4.94], [6.82, 1.98, 10.82], [4.59, 2.43, 8.23], [1.62, 1.89, 2.46], [2.22, 9.63, 2.33], [10.11, 0.96, 10.89], [9.22, 5.49, 6.19], [3.5, 0.21, 5.01], [10.49, 10.67, 4.08], [0.01, 2.38, 5.99], [9.08, 7.73, 3.7]], "O": [[3.63, 9.18, 3.9], [5.16, 6.49, 1.34], [3.94, 2.1, 6.27], [1.49, 7.72, 2.86], [10.46, 0.96, 2.21], [9.27, 8.69, 9.13], [8.32, 9.3, 6.73], [2.67, 5.27, 3.62], [1.61, 0.12, 3.92], [3.15, 4.98, 6.59], [0.14, 10.76, 9.43], [3.43, 10.43, 6.96], [7.58, 1.64, 2.45], [6.54, 9.09, 1.16], [5.36, 0.59, 9.5], [6.48, 0.58, 7.16], [8.12, 6.71, 10.79], [4.77, 4.42, 8.66], [0.56, 2.55, 10.32], [6.7, 1.9, 4.74], [0.67, 9.34, 7.26], [0.04, 4.35, 6.7], [0.18, 3.58, 1.92], [1.06, 1.73, 7.68], [8.33, 10.73, 0.3], [7.46, 4.38, 5.49], [10.66, 8.62, 4.93], [9.33, 2.79, 4.47], [2.7, 5.76, 0.3], [7.22, 7.13, 2.8], [1.81, 7.19, 6.07], [8.76, 2.66, 0.21], [4.99, 6.9, 4.08], [10.11, 0.44, 6.02], [5.11, 4.17, 3.71], [1.23, 8.33, 0.34], [10.62, 6.94, 7.19], [6.04, 10.07, 3.53], [2.26, 0.37, 1.13], [8.15, 6.11, 7.87], [3.91, 1.7, 3.54], [7.68, 4.5, 2.74], [3.91, 8.93, 1.17], [5.77, 3.58, 1.06], [8.56, 9.96, 3.75], [5.6, 0.86, 1.31], [2.6, 3.37, 1.28], [6.73, 2.64, 8.81], [10.02, 5.9, 4.3], [5.37, 6.42, 6.97], [5.71, 9.12, 6.33], [8.65, 0.75, 8.71], [1.35, 3.0, 4.43], [3.5, 9.48, 9.43], [10.03, 8.37, 1.95], [2.01, 3.98, 8.9], [3.13, 6.57, 8.53], [8.38, 2.42, 6.77], [6.3, 8.59, 8.89], [2.91, 1.53, 9.37], [0.37, 5.7, 9.51], [7.75, 6.99, 5.31], [0.19, 5.98, 1.38]], "Si": [[0.46, 8.08, 6.27], [1.57, 2.44, 9.04], [0.46, 7.57, 1.55], [7.55, 1.59, 7.9], [4.22, 5.59, 7.73], [7.9, 2.83, 5.27]]}}, "density": {"method": "The volume that VASP's r²SCAN+rVV10 gave after the learned potential's quench.", "known_error": "It was 4% from the measured density (root mean square) in 45 oxide glasses and dense films.", "g_per_cm3": 6.77}, "thermal_conductivity": {"method": "Calculated by the harmonic theory of Allen and Feldman, in r²SCAN+rVV10 without spin, by our plane-wave PAW DFT code. That relaxed the cell's atoms again at its volume, to 0.003 eV/Å, and found its force constants by perturbation theory, at 500 eV and Γ. They were interpolated to 4×4×4 wavevectors, with the long-ranged forces of the Born charges. A mode's diffusivity sums its couplings to the others by the heat flux, and we gave that sum's delta function a Gaussian's standard deviation of 1.1 meV, which is four spacings of the lower half of the modes. The modes have Bose–Einstein statistics, and the structure is frozen at every temperature. Anharmonicity, the long free paths of sound waves, any electrons' heat and a film's interfaces are left out.", "known_error": "It usually reads low, and it failed its check on films. For about 55 bulk oxide glasses at room temperature, it gave a median 0.8 of the measured value, and 0.65 to 1.1 for eight in ten. About a quarter of those were measured as diffusivities, which we multiplied by our own heat capacities. For 19 oxide and nitride films the median was 0.8 too, but that range was 0.5 to 1.6, and it predicted the changes between one laboratory's films no better than assuming none. In–Zn and In–Ga–Zn oxides read 0.45 to 0.75, and no oxide of Hf or Zr could be checked. Other temperatures are nearly unchecked, and the cold values can be much lower still, as Si₃N₄'s was at 100 K.", "at_300_k_w_per_m_k": 0.701, "along_x_y_and_z_at_300_k_w_per_m_k": [0.686, 0.722, 0.696], "by_temperature_w_per_m_k": {"100 K": 0.388, "150 K": 0.512, "200 K": 0.599, "250 K": 0.659, "300 K": 0.701, "400 K": 0.753, "500 K": 0.781, "600 K": 0.798}}, "dielectric_response": {"method": "Perturbation theory in r²SCAN+rVV10 by our DFT code, on a shifted 2×2×2 mesh, with the ions' part from the harmonic modes at Γ. One soft mode can dominate that part in a cell.", "known_error": "These weren't themselves checked against measurements. In 356 oxide cells both constants were a median 2% above those of a method in VASP, whose static constant erred by about 25% against measured oxides. That one was 1.6 to 1.8 times too high for five of nine films with much La or Zr, and only 0.4 to 0.6 of the four highest measured constants, those of Nb₂O₅, SrTa₂O₆, LaLuO₃ and a bismuth borate.", "electronic_dielectric_constant": 3.96, "static_dielectric_constant": 14.9, "mean_born_charges_e": {"Hf": 4.82, "In": 3.29, "O": -2.15, "Si": 3.25}}, "notes_on_the_results": {"remarks": ["One melt gave no relaxation. The relaxation stalled."]}, "run_times": ["r²SCAN+rVV10 relaxation, perturbation theory with a field and Allen–Feldman sums in our DFT code (100 atoms): 624 s on 16 vCPUs (AMD EPYC)."]}